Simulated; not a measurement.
{"series": "on hydroxylated monoclinic HfO₂(001), with 7.6 bridging OH per nm²: AlMe₃ monomer loses one Me after another, the first as it arrives from the gas", "what_changes": "the number of ligands already lost", "about": "These values are gathered from the members' own records, and the series may have further members that aren't given here. A pair of members is compared in the methods that have both. The methods disagree on it if two put it in opposite orders, each by more than any stated margin, and it's otherwise too close to tell if one is within that margin. Signs are counted likewise. A percentage is null where the mean size is within the margin. Agreement between methods doesn't show that they're right.", "quantities": [{"quantity": "the barrier from the lowest earlier minimum on the surface to the saddle, in eV", "methods_and_checks": ["Plane-wave PAW DFT on slabs in VASP 6.6.1, with no zero-point terms. A learned potential proposed the structures, r²SCAN+rVV10 converged them, and any other method is a single point on those. This sort of step missed our check against measurements. Against 4 measured apparent activation energies, of silanes with silica's OH and of water with Al–CH₃, with zero-point terms added, r²SCAN+rVV10 was off by 0.27 eV on average (31% of their mean size), and too low in 2. On the same structures the error was 0.26 eV (30%) in HSE06-D3(BJ), 0.28 eV (33%) in rev-vdW-DF2, 0.48 eV (56%) in RPBE. Of 5 differences over 0.3 eV between those cases, r²SCAN+rVV10 had the right sign in 3, and was off by 0.45 eV (55%) on average. One reference was measured in supercritical CO₂, and one is our slope through two measured rates. No barrier of a metal precursor, or on a nitride, was checked. As a rough test of energies, one molecule's ligand exchanges in r²SCAN+rVV10 released this share of a whole cycle's measured heat, which includes the film's condensation: 72% for Al₂O₃. These checks, and any counts of repeated searches, are from calculations in our DFT code, another code. On our DFT code's structures for 81 cases, VASP's barriers and energies differed from that code's by a mean 0.016 eV in r²SCAN+rVV10 (1.4% of their mean size), by 0.009 eV or less in HSE06-D3(BJ) and RPBE (under 1%), and by 0.031 eV in rev-vdW-DF2 (3%). In the 38 quickest of 64 cases that were repeated whole, r²SCAN+rVV10's values differed by a median 0.013 eV (1%). But three of those searches ended with another path or site, and had values up to fourfold, or 1.5 eV, apart. RPBE has no dispersion term, so can put a state that dispersion binds, as it does a large adsorbed molecule, far too high. The methods' agreement is therefore also counted without it."], "members": [{"member": "0", "r²SCAN+rVV10": 0.5, "HSE06-D3(BJ)": 0.54, "rev-vdW-DF2": 0.41, "RPBE": 0.29}, {"member": "1", "note": "Its own record lists a doubt.", "r²SCAN+rVV10": 0.67, "HSE06-D3(BJ)": 0.71, "rev-vdW-DF2": 0.63, "RPBE": 0.57}], "agreement": {"margin": 0.03, "all methods but RPBE": {"on_each_member's_sign": {"agree": 2, "disagree": 0}, "on_each_pair's_order": {"agree": 1, "disagree": 0}}, "all methods": {"on_each_member's_sign": {"agree": 2, "disagree": 0}, "on_each_pair's_order": {"agree": 1, "disagree": 0}}, "HSE06-D3(BJ) against r²SCAN+rVV10": {"on_each_member's_sign": {"agree": 2, "disagree": 0}, "on_each_pair's_order": {"agree": 1, "disagree": 0}, "mean_difference": 0.04, "mean_absolute_difference_as_percent_of_the_mean_size": 6.8, "mean_absolute_difference_in_changes_between_members_as_percent_of_their_mean_size": 0.0}, "rev-vdW-DF2 against r²SCAN+rVV10": {"on_each_member's_sign": {"agree": 2, "disagree": 0}, "on_each_pair's_order": {"agree": 1, "disagree": 0}, "mean_difference": -0.065, "mean_absolute_difference_as_percent_of_the_mean_size": 11.1, "mean_absolute_difference_in_changes_between_members_as_percent_of_their_mean_size": 29.4}, "RPBE against r²SCAN+rVV10": {"on_each_member's_sign": {"agree": 2, "disagree": 0}, "on_each_pair's_order": {"agree": 1, "disagree": 0}, "mean_difference": -0.155, "mean_absolute_difference_as_percent_of_the_mean_size": 26.5, "mean_absolute_difference_in_changes_between_members_as_percent_of_their_mean_size": 64.7}}}, {"quantity": "the largest rise on the whole way from the reactants to the products, any desorption included, in eV", "methods_and_checks": ["Plane-wave PAW DFT on slabs in VASP 6.6.1, with no zero-point terms. A learned potential proposed the structures, r²SCAN+rVV10 converged them, and any other method is a single point on those. This sort of step missed our check against measurements. Against 4 measured apparent activation energies, of silanes with silica's OH and of water with Al–CH₃, with zero-point terms added, r²SCAN+rVV10 was off by 0.27 eV on average (31% of their mean size), and too low in 2. On the same structures the error was 0.26 eV (30%) in HSE06-D3(BJ), 0.28 eV (33%) in rev-vdW-DF2, 0.48 eV (56%) in RPBE. Of 5 differences over 0.3 eV between those cases, r²SCAN+rVV10 had the right sign in 3, and was off by 0.45 eV (55%) on average. One reference was measured in supercritical CO₂, and one is our slope through two measured rates. No barrier of a metal precursor, or on a nitride, was checked. As a rough test of energies, one molecule's ligand exchanges in r²SCAN+rVV10 released this share of a whole cycle's measured heat, which includes the film's condensation: 72% for Al₂O₃. These checks, and any counts of repeated searches, are from calculations in our DFT code, another code. On our DFT code's structures for 81 cases, VASP's barriers and energies differed from that code's by a mean 0.016 eV in r²SCAN+rVV10 (1.4% of their mean size), by 0.009 eV or less in HSE06-D3(BJ) and RPBE (under 1%), and by 0.031 eV in rev-vdW-DF2 (3%). In the 38 quickest of 64 cases that were repeated whole, r²SCAN+rVV10's values differed by a median 0.013 eV (1%). But three of those searches ended with another path or site, and had values up to fourfold, or 1.5 eV, apart. RPBE has no dispersion term, so can put a state that dispersion binds, as it does a large adsorbed molecule, far too high. The methods' agreement is therefore also counted without it."], "members": [{"member": "0", "r²SCAN+rVV10": 0.5, "HSE06-D3(BJ)": 0.54, "rev-vdW-DF2": 0.41, "RPBE": 0.29}, {"member": "1", "note": "Its own record lists a doubt.", "r²SCAN+rVV10": 0.67, "HSE06-D3(BJ)": 0.71, "rev-vdW-DF2": 0.63, "RPBE": 0.57}], "agreement": {"margin": 0.03, "all methods but RPBE": {"on_each_member's_sign": {"agree": 2, "disagree": 0}, "on_each_pair's_order": {"agree": 1, "disagree": 0}}, "all methods": {"on_each_member's_sign": {"agree": 2, "disagree": 0}, "on_each_pair's_order": {"agree": 1, "disagree": 0}}, "HSE06-D3(BJ) against r²SCAN+rVV10": {"on_each_member's_sign": {"agree": 2, "disagree": 0}, "on_each_pair's_order": {"agree": 1, "disagree": 0}, "mean_difference": 0.04, "mean_absolute_difference_as_percent_of_the_mean_size": 6.8, "mean_absolute_difference_in_changes_between_members_as_percent_of_their_mean_size": 0.0}, "rev-vdW-DF2 against r²SCAN+rVV10": {"on_each_member's_sign": {"agree": 2, "disagree": 0}, "on_each_pair's_order": {"agree": 1, "disagree": 0}, "mean_difference": -0.065, "mean_absolute_difference_as_percent_of_the_mean_size": 11.1, "mean_absolute_difference_in_changes_between_members_as_percent_of_their_mean_size": 29.4}, "RPBE against r²SCAN+rVV10": {"on_each_member's_sign": {"agree": 2, "disagree": 0}, "on_each_pair's_order": {"agree": 1, "disagree": 0}, "mean_difference": -0.155, "mean_absolute_difference_as_percent_of_the_mean_size": 26.5, "mean_absolute_difference_in_changes_between_members_as_percent_of_their_mean_size": 64.7}}}, {"quantity": "the reaction energy, in eV", "methods_and_checks": ["Plane-wave PAW DFT on slabs in VASP 6.6.1, with no zero-point terms. A learned potential proposed the structures, r²SCAN+rVV10 converged them, and any other method is a single point on those. This sort of step missed our check against measurements. Against 4 measured apparent activation energies, of silanes with silica's OH and of water with Al–CH₃, with zero-point terms added, r²SCAN+rVV10 was off by 0.27 eV on average (31% of their mean size), and too low in 2. On the same structures the error was 0.26 eV (30%) in HSE06-D3(BJ), 0.28 eV (33%) in rev-vdW-DF2, 0.48 eV (56%) in RPBE. Of 5 differences over 0.3 eV between those cases, r²SCAN+rVV10 had the right sign in 3, and was off by 0.45 eV (55%) on average. One reference was measured in supercritical CO₂, and one is our slope through two measured rates. No barrier of a metal precursor, or on a nitride, was checked. As a rough test of energies, one molecule's ligand exchanges in r²SCAN+rVV10 released this share of a whole cycle's measured heat, which includes the film's condensation: 72% for Al₂O₃. These checks, and any counts of repeated searches, are from calculations in our DFT code, another code. On our DFT code's structures for 81 cases, VASP's barriers and energies differed from that code's by a mean 0.016 eV in r²SCAN+rVV10 (1.4% of their mean size), by 0.009 eV or less in HSE06-D3(BJ) and RPBE (under 1%), and by 0.031 eV in rev-vdW-DF2 (3%). In the 38 quickest of 64 cases that were repeated whole, r²SCAN+rVV10's values differed by a median 0.013 eV (1%). But three of those searches ended with another path or site, and had values up to fourfold, or 1.5 eV, apart. RPBE has no dispersion term, so can put a state that dispersion binds, as it does a large adsorbed molecule, far too high. The methods' agreement is therefore also counted without it."], "members": [{"member": "0", "r²SCAN+rVV10": -3.35, "HSE06-D3(BJ)": -3.31, "rev-vdW-DF2": -3.03, "RPBE": -2.04}, {"member": "1", "note": "Its own record lists a doubt.", "r²SCAN+rVV10": -0.85, "HSE06-D3(BJ)": -0.85, "rev-vdW-DF2": -0.95, "RPBE": -1.63}], "agreement": {"margin": 0.03, "all methods but RPBE": {"on_each_member's_sign": {"agree": 2, "disagree": 0}, "on_each_pair's_order": {"agree": 1, "disagree": 0}}, "all methods": {"on_each_member's_sign": {"agree": 2, "disagree": 0}, "on_each_pair's_order": {"agree": 1, "disagree": 0}}, "HSE06-D3(BJ) against r²SCAN+rVV10": {"on_each_member's_sign": {"agree": 2, "disagree": 0}, "on_each_pair's_order": {"agree": 1, "disagree": 0}, "mean_difference": 0.02, "mean_absolute_difference_as_percent_of_the_mean_size": 1.0, "mean_absolute_difference_in_changes_between_members_as_percent_of_their_mean_size": 1.6}, "rev-vdW-DF2 against r²SCAN+rVV10": {"on_each_member's_sign": {"agree": 2, "disagree": 0}, "on_each_pair's_order": {"agree": 1, "disagree": 0}, "mean_difference": 0.11, "mean_absolute_difference_as_percent_of_the_mean_size": 10.0, "mean_absolute_difference_in_changes_between_members_as_percent_of_their_mean_size": 16.8}, "RPBE against r²SCAN+rVV10": {"on_each_member's_sign": {"agree": 2, "disagree": 0}, "on_each_pair's_order": {"agree": 1, "disagree": 0}, "mean_difference": 0.265, "mean_absolute_difference_as_percent_of_the_mean_size": 49.8, "mean_absolute_difference_in_changes_between_members_as_percent_of_their_mean_size": 83.6}}}]}